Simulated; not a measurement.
{"formula": "Ca3Cu4Al2", "space_group": "C2/m", "property": "electric field gradients and quadrupole couplings", "method": {"name": "r²SCAN", "program": "dft", "known_error": "In our tests on 74 crystals, 83 quadrupole couplings of various elements lay typically 10% from the measured ones, and within 25% four times in five, though small ones can be far off."}, "notes": ["The gradients are for atoms at rest. Vzz is the tensor's principal value of largest size. A coupling is the size of eQVzz/h, for the isotope's tabulated quadrupole moment Q (Stone, IAEA, INDC(NDS)-0833, 2021). A site's number counts its element's sites in the structure's order."], "caution": "Some of these results are doubtful; see the notes after them.", "structure": {"cell": {"a": 10.531, "b": 4.254, "c": 8.285, "beta": 101.15}, "sites": [["Ca", "2a", 0, 0, 0], ["Ca", "4i", 0.3753, 0, 0.6173], ["Cu", "4i", 0.0852, 0, 0.6382], ["Cu", "4i", 0.2529, 0, 0.9168], ["Al", "4i", 0.3233, 0, 0.2173]], "relaxed_in": "r²SCAN", "starting_structure": "a calculated one from the Alexandria database"}, "values": {"sites": {"Ca1": {"Vzz_1e21_V_per_m2": -2.92, "asymmetry": 0.21, "isotope": "43Ca", "quadrupole_coupling_size_MHz": 2.88, "highest_NQR_line_MHz": 0.615}, "Ca2": {"Vzz_1e21_V_per_m2": -1.71, "asymmetry": 0.75, "isotope": "43Ca", "quadrupole_coupling_size_MHz": 1.69, "highest_NQR_line_MHz": 0.34}, "Cu1": {"Vzz_1e21_V_per_m2": 5.69, "asymmetry": 0.68, "Vzz_axis": "at 89° to its shortest bond (to Al)", "isotope": "63Cu", "quadrupole_coupling_size_MHz": 30.3, "highest_NQR_line_MHz": 16.2}, "Cu2": {"Vzz_1e21_V_per_m2": 5.82, "asymmetry": 0.45, "Vzz_axis": "at 79° to its shortest bond (to Al)", "isotope": "63Cu", "quadrupole_coupling_size_MHz": 30.9, "highest_NQR_line_MHz": 16.0}, "Al": {"Vzz_1e21_V_per_m2": 2.72, "asymmetry": 0.27, "isotope": "27Al", "quadrupole_coupling_size_MHz": 9.62, "highest_NQR_line_MHz": 2.85}}}, "ground_state": {"method": "r²SCAN", "program": "dft", "energy_above_hull_meV_per_atom": 0, "magnetic_order": "none"}, "notes_on_the_results": {"notes": ["By Löwdin's projections, Cu1's d orbitals hold 9.75 electrons, and dxy + dx²−y² − (dxz + dyz)/2 − dz² is −0.03, with z along the axis of Vzz; Cu2's d orbitals hold 9.74 electrons, and dxy + dx²−y² − (dxz + dyz)/2 − dz² is −0.05, with z along the axis of Vzz. These counts move charge from anions to cations, so they compare only between sites with like neighbours, and to about 0.03 electron. A positive imbalance makes Vzz more positive, but uneven p orbitals, which aren't counted, often outweigh it.", "At Ca1, Ca2 and Al, a coarser mesh of k-points may change the gradient by up to a quarter, or by 0.04 × 10²¹ V/m² where it is small."]}, "run_times": {"this_property": ["r²SCAN single point with electric field gradients, 2 runs (9 atoms): 20 s (1,176 k-points) and 38 s (2,430 k-points) on 16 vCPUs (AMD EPYC).", "r²SCAN single point (9 atoms, 480 k-points): 13 s on 16 vCPUs (AMD EPYC).", "Together these used 19 vCPU-minutes."]}}